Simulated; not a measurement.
{"formula": "Ba4Y2Cu6O13", "space_group": "Pmmm", "property": "surface energy and work function", "of": {"face": "(0 0 1)", "terminations": ["2 Cu, with 4 O at 0.22 Å beneath it as cut", "2 Ba, with O at 0.34 Å beneath it as cut"]}, "method": {"name": "r²SCAN on a slab", "program": "dft", "known_error": "In our r²SCAN tests on four faces of Fe and Ni, work functions were 0.25 to 1.0 eV too low, and Fe's mean surface energy matched measurement; other magnets' are untested."}, "notes": ["The slab was started in the crystal's magnetic order, and no other was tried at the face.", "The surface stress is rough: in our test on one face of a metal, it went from 0.8 to 1.9 N/m with the mesh and the thickness.", "The moments are sizes, for each element's outermost atoms, however deep those lie. Each is within a sphere whose radius is about 0.4 of its atom's shortest bond, so a change in that bond at the face changes the value by that alone.", "The cut breaks 27.0 Ba–O (2.91 to 2.97 Å) and 6.8 Cu–O (2.36 to 2.45 Å) bonds per nm², for the two new faces together.", "The slab's two sides differ, so its energy and stress are their means, and any pair of numbers is in the order of the terminations.", "The slab is bare and stoichiometric. A learned potential (PET-OMat) chose its cut and starting positions, from which r²SCAN relaxed it, with its middle held. A reconstruction may have been missed, and no other thickness was tried.", "The remaining notes are on the crystal's structure and ground state.", "r²SCAN binds monovalent Cu in oxides too weakly against divalent Cu and the metal, by about 0.1 eV for each Cu atom in our test against measurement. So it makes Cu₂O unstable against CuO and Cu, though the real one is stable.", "Without a U, r²SCAN can turn an insulating oxide or halide with moments into a metal.", "r²SCAN can give a metal moments that are too large, or that the real one lacks, and can choose the wrong order."], "caution": "The crystal's structure or ground state is in some doubt; see the notes after the results.", "structure": {"cell": {"a": 3.867, "b": 7.659, "c": 11.747}, "sites": [["Ba", "4u", 0, 0.2436, 0.3119], ["Y", "2m", 0, 0.251, 0], ["Cu", "1d", 0.5, 0, 0.5], ["Cu", "1h", 0.5, 0.5, 0.5], ["Cu", "2s", 0.5, 0, 0.1399], ["Cu", "2t", 0.5, 0.5, 0.1404], ["O", "1c", 0, 0, 0.5], ["O", "2q", 0, 0, 0.122], ["O", "2r", 0, 0.5, 0.1218], ["O", "2s", 0.5, 0, 0.3413], ["O", "2t", 0.5, 0.5, 0.3491], ["O", "4v", 0.5, 0.2501, 0.1215]], "relaxed_in": "r²SCAN", "starting_structure": "a calculated one from the Materials Project", "slab": {"atoms": 50, "thickness_A": 11.7, "surface_cell": {"a": 7.66, "b": 7.73, "gamma": 90.0}}}, "values": {"mean_surface_energy_J_per_m2": 0.92, "work_function_eV": [5.7, 1.39], "mean_tensile_surface_stress_averaged_over_directions_N_per_m": 1.7, "outer_atoms_move_out_from_slab_middle_A": [{"Cu": 0.05}, {"Ba": -0.26}], "moment_within_spheres_of_topmost_atoms_μB": [{"Cu": 0.28}, {"Cu": {"least": 0, "greatest": 0.37}}], "their_moment_within_spheres_in_the_crystal_μB": [{"Cu": 0.47}, {"Cu": 0.05}]}, "ground_state": {"method": "r²SCAN", "program": "dft", "energy_above_hull_meV_per_atom": 4, "magnetic_order": "antiferromagnetic"}, "notes_on_the_results": {"notes": ["The remaining notes are on the crystal's structure and ground state.", "Learned potentials relaxed some other structures of this formula and put them higher, and DFT didn't calculate them, so one may still be lower."]}, "run_times": {"this_property": ["The learned potential PET-OMat, first guess at the structure, which DFT may not use (50 atoms): 12 s on 4 vCPUs (Intel Xeon).", "The learned potential PET-OMat, screening and relaxations of candidate slabs, 6 runs: from 8 s (at most 96 atoms) to 5.9 min (at most 137 atoms, 5 faces) on 16 vCPUs (AMD EPYC), summing to 17 min.", "r²SCAN relaxation in a fixed cell, 5 runs (spin-polarised, cell with vacuum): from 1.9 min (50 atoms, 25 k-points, 4 steps) to 21 min (100 atoms, 15 k-points, 15 steps) on 16 vCPUs (AMD EPYC), summing to 47 min.", "r²SCAN single point, 7 runs (spin-polarised): from 2.9 min (50 atoms, 315 k-points) to 13 min (100 atoms, 28 k-points, cell with vacuum) on 16 vCPUs (AMD EPYC), summing to 49 min.", "Together these used 30 vCPU-hours.", "These runs were for 4 cuts of its faces together."]}}